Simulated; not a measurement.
{"formula": "Ba2Mn(AsO4)2", "space_group": "P2_1/c", "property": "surface energy and band edges", "of": {"face": "(0 0 1)", "termination": "O, with Ba at 0.12 Å beneath it as cut"}, "method": {"name": "r²SCAN+U (U = 1.7 eV on Mn) on a slab", "program": "dft"}, "notes": ["The cut breaks 11.8 Ba–O (2.66 to 2.89 Å) and 3.9 Mn–O (2.12 Å) bonds per nm², for the two new faces together.", "With a U, the d or f electrons at a face may have several states, and no other was sought.", "The slab is bare and stoichiometric. A learned potential (PET-OMat) chose its cut and starting positions, from which r²SCAN+U relaxed it, with its middle held.", "The remaining notes are on the crystal's structure and ground state.", "In our tests on oxides of divalent Mn or Ni, the gap in r²SCAN with a U was mostly too narrow, by up to 1.8 eV.", "r²SCAN+U can choose the wrong magnetic order, or give one to a crystal that really has none."], "caution": "Some of these results are doubtful; see the notes after them.", "values": {"surface_energy_J_per_m2": null, "ionisation_energy_eV": null, "electron_affinity_eV": null}, "structure": {"cell": {"a": 5.5, "b": 9.219, "c": 17.485, "beta": 107.91}, "sites": [["Ba", "4e", 0.0285, 0.1637, 0.2683], ["Ba", "4e", 0.1886, 0.6983, 0.9796], ["Mn", "4e", 0.4085, 0.0173, 0.1379], ["As", "4e", 0.1793, 0.0925, 0.9237], ["As", "4e", 0.4214, 0.1045, 0.6626], ["O", "4e", 0.1207, 0.6463, 0.6296], ["O", "4e", 0.2093, 0.103, 0.0217], ["O", "4e", 0.2446, 0.0346, 0.5736], ["O", "4e", 0.2357, 0.5731, 0.3898], ["O", "4e", 0.265, 0.6079, 0.8317], ["O", "4e", 0.3059, 0.2278, 0.1719], ["O", "4e", 0.3793, 0.0037, 0.7387], ["O", "4e", 0.3903, 0.2025, 0.8992]], "relaxed_in": "r²SCAN+U (U = 1.7 eV on Mn)", "starting_structure": "a calculated one from the Materials Project", "slab": {"atoms": 208, "thickness_A": 33.3, "surface_cell": {"a": 9.22, "b": 11.0, "gamma": 90.0}}}, "ground_state": {"method": "r²SCAN+U", "program": "dft", "energy_above_hull_meV_per_atom": 5, "magnetic_order": "antiferromagnetic"}, "notes_on_the_results": {"notes": ["More than 3.5 Å below the face, neighbouring atoms move 0.5 Å against each other as the slab relaxes, so it may no longer be a piece of this crystal. So its figures are unreliable, and none is given as a value."], "on_the_method": {"known_error": "None applies, since it gives no value."}}, "run_times": {"this_property": ["The learned potential PET-OMat, first guess at the structure, which DFT may not use (104 atoms): 17 s on 4 vCPUs (AMD EPYC).", "The learned potential PET-OMat, screening and relaxations of candidate slabs, 6 runs: from 7 s (at most 96 atoms) to 8.5 min (at most 200 atoms, 3 faces) on 16 vCPUs, summing to 18 min.", "r²SCAN+U relaxation in a fixed cell (104 atoms, 4 k-points, spin-polarised, cell with vacuum, 6 steps): 9 s on one H100 GPU.", "r²SCAN+U single point, 2 runs (104 atoms, spin-polarised): 52 s (18 k-points) and 2.6 min (6 k-points, cell with vacuum) on 16 vCPUs.", "r²SCAN+U single point, 2 runs (104 atoms, spin-polarised): 5 s (12 k-points) and 5 s (18 k-points) on one H100 GPU.", "r²SCAN+U relaxation in a fixed cell, 4 runs (spin-polarised, cell with vacuum): from 73 s (104 atoms, 2 k-points, 6 steps) to 15 min (208 atoms, 4 k-points, 9 steps) on 16 vCPUs, summing to 25 min.", "r²SCAN+U single point, 4 runs (6 k-points, spin-polarised, cell with vacuum): from 3.6 min (104 atoms) to 15 min (208 atoms) on 16 vCPUs, summing to 28 min.", "r²SCAN+U single point with band energies, 4 runs (spin-polarised): from 16 s (104 atoms, 4 k-points, bands at 1 k-point) to 44 min (208 atoms, 6 k-points, bands at 12 k-points, cell with vacuum) on 16 vCPUs, summing to 58 min.", "HSE06 single point with band energies (104 atoms, 4 k-points, bands at 1 k-point, spin-polarised): 2.7 min on 32 vCPUs (AMD EPYC).", "Together these used 37 vCPU-hours and 18 s of an H100.", "These runs were for 3 cuts of its faces together."]}}